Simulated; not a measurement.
{"formula": "C8H4Br2O2", "space_group": "C2/c", "property": "spin–orbit splittings at the band edges", "method": {"name": "r²SCAN with spin–orbit coupling", "program": "dft", "known_error": "In our tests on 11 semiconductors with no atom heavier than tellurium, r²SCAN's split-off energies were typically 5% under the measured ones (in Carrier and Wei, arXiv:cond-mat/0403409), while its gaps are usually too narrow, and its spin splittings have had only one test against measurement (Sakano et al., arXiv:1205.3005)."}, "notes": ["The bands, and so the gap, were made self-consistent with spin–orbit coupling, with no atom moved.", "The crystal has an inversion, which with time reversal keeps every level twofold, so no band's spins are split.", "Coordinates of k are in the reciprocal axes of the conventional cell.", "The remaining notes are on the crystal's structure and ground state.", "In a crystal of molecules, the gap in r²SCAN+rVV10 was typically 35 to 45% narrower than by G₀W₀ in our tests."], "values": {"r²SCAN_gap_without_the_coupling_eV": 3.77, "r²SCAN_gap_with_the_coupling_eV": 3.77, "valence_top_at": "zone-boundary point k = (1, 0, 0)", "conduction_bottom_at": "zone-boundary point k = (0.5, 0.5, 0)", "valence_spin_splitting_meV": 0, "valence_spin_splitting_coefficient_α_eV_Å": 0, "conduction_spin_splitting_meV": 0, "conduction_spin_splitting_coefficient_α_eV_Å": 0}, "structure": {"cell": {"a": 17.2, "b": 3.794, "c": 13.747, "beta": 115.36}, "sites": [["C", "8f", 0.009, 0.223, 0.3897], ["C", "8f", 0.0283, 0.3187, 0.307], ["C", "8f", 0.1165, 0.4304, 0.3587], ["C", "8f", 0.1436, 0.3963, 0.4665], ["H", "8f", 0.0482, 0.1177, 0.1075], ["H", "8f", 0.2031, 0.4525, 0.5353], ["O", "8f", 0.0779, 0.2686, 0.4862], ["Br", "8f", 0.1825, 0.3945, 0.7909]], "relaxed_in": "r²SCAN+rVV10", "starting_structure": "a measured one from the Crystallography Open Database"}, "ground_state": {"method": "r²SCAN+rVV10", "program": "dft", "energy_above_hull_meV_per_atom": 384, "magnetic_order": "none"}, "notes_on_the_results": {"notes": ["Without the coupling, neither edge is a threefold level that lies clear of the other bands, so no split-off energy is given."]}, "run_times": {"this_property": ["r²SCAN single point (32 atoms, 36 k-points): 11 s on 4 vCPUs (AMD EPYC).", "r²SCAN single point (32 atoms, 120 k-points): 8 s on 16 vCPUs (AMD EPYC).", "r²SCAN single point with band energies, 2 runs (32 atoms, 36 k-points): 6 s (bands at 12 k-points) and 12 s (bands at 63 k-points) on 16 vCPUs (AMD EPYC).", "r²SCAN+SOC single point with band energies (32 atoms, 36 k-points, with a search for the band edges over many further k-points): 19 s on 16 vCPUs (AMD EPYC).", "Together these used 13 vCPU-minutes."]}}